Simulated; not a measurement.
{"formula": "Cs2Pa3NpO12", "space_group": "R-3m", "property": "spin–orbit splittings at the band edges", "method": {"name": "r²SCAN with spin–orbit coupling", "program": "dft", "known_error": "In our tests on 11 semiconductors with no atom heavier than tellurium, r²SCAN's split-off energies were typically 5% under the measured ones (in Carrier and Wei, arXiv:cond-mat/0403409), while its gaps are usually too narrow, and its spin splittings have had only one test against measurement (Sakano et al., arXiv:1205.3005)."}, "notes": ["The bands, and so the gap, were made self-consistent with spin–orbit coupling, with no atom moved.", "The crystal has an inversion, which with time reversal keeps every level twofold, so no band's spins are split.", "Coordinates of k are in the reciprocal axes of the conventional cell.", "The remaining notes are on the crystal's structure and ground state.", "Few compounds of Pa have been made, so a missing competing phase is likelier than usual.", "The ground state's two gaps alone don't show whether spin–orbit coupling has inverted the bands.", "Where empty 5f levels set the gap, that in r²SCAN can be far narrower than a hybrid functional's, and we haven't tested it against measurement.", "With spin–orbit coupling a gap in r²SCAN is usually too narrow, unless the bands are inverted, so it needn't be nearer the real one than the gap without."], "structure": {"cell": {"a": 7.985, "c": 19.739}, "sites": [["Cs", "6c", 0, 0, 0.3821], ["Pa", "9d", 0.5, 0, 0.5], ["Np", "3a", 0, 0, 0], ["O", "18h", 0.1193, 0.8807, 0.9419], ["O", "18h", 0.1276, 0.8724, 0.1904]], "relaxed_in": "r²SCAN", "starting_structure": "a calculated one from the Alexandria database"}, "values": {"r²SCAN_gap_without_the_coupling_eV": 1.08, "r²SCAN_gap_with_the_coupling_eV": 0.82, "valence_top_at": "zone-boundary point k = (0, 0, 1.5)", "conduction_bottom_at": "zone-boundary point k = (0, 0.5, 1)", "valence_spin_splitting_meV": 0, "valence_spin_splitting_coefficient_α_eV_Å": 0, "conduction_spin_splitting_meV": 0, "conduction_spin_splitting_coefficient_α_eV_Å": 0}, "ground_state": {"method": "r²SCAN", "program": "dft", "energy_above_hull_meV_per_atom": 27, "magnetic_order": "none"}, "notes_on_the_results": {"notes": ["Without the coupling, neither edge is a threefold level that lies clear of the other bands, so no split-off energy is given."]}, "run_times": {"this_property": ["r²SCAN+SOC single point with band energies (18 atoms, 3×3×3 k-mesh, with a search for the band edges over many further k-points): 2.2 min on 16 vCPUs (Intel Xeon)."]}}